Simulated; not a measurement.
{"formula": "Dy2CuB8O16", "space_group": "P2_1/c", "property": "pair of antisites", "of": {"defect": "Cu and Dy on each other's sites", "charge": 0}, "method": {"name": "r²SCAN supercell, relaxed in a fixed cell", "program": "our DFT code", "known_error": "It wasn't checked against measurement; in our tests larger cells changed it by up to 0.52 eV, and may change it by more where the two atoms aren't neighbours or leave their sites."}, "notes": ["Two nearby atoms of unlike elements, from among B, Cu and Dy, were exchanged in a ferromagnetic supercell of 108 atoms that repeats every 10.4 Å, and all atoms were relaxed in the fixed cell.", "Only the neutral defect was calculated, though in a crystal with a gap a charged one may cost less.", "An element's sites are numbered in the order in which the structure lists them.", "The remaining notes are on the crystal's structure and ground state.", "Dy is calculated as trivalent, with its 4f electrons held in the core, so their moment and levels are left out. Its PAW file is pslibrary's, regenerated with an added f projector that was set by agreement with VASP.", "r²SCAN can choose the wrong magnetic order, or give one to a crystal that really has none."], "caution": "Some of these results are doubtful; see the notes after them.", "values": {"energy_to_exchange_two_nearby_atoms_eV": 2.99}, "structure": {"cell": {"a": 10.203, "b": 8.424, "c": 6.149, "beta": 90.28}, "sites": [["Dy", "4e", 0.3179, 0.0057, 0.0042], ["Cu", "2a", 0, 0, 0], ["B", "4e", 0.1187, 0.1915, 0.3835], ["B", "4e", 0.126, 0.6938, 0.1208], ["B", "4e", 0.3061, 0.0031, 0.505], ["B", "4e", 0.5, 0.6825, 0.8855], ["O", "4e", 0.0039, 0.6252, 0.1494], ["O", "4e", 0.1366, 0.156, 0.9383], ["O", "4e", 0.1416, 0.6537, 0.5652], ["O", "4e", 0.2254, 0.0922, 0.3508], ["O", "4e", 0.2339, 0.5962, 0.157], ["O", "4e", 0.3794, 0.1098, 0.6526], ["O", "4e", 0.3894, 0.5887, 0.8563], ["O", "4e", 0.4938, 0.6628, 0.4365]], "relaxed_in": "r²SCAN", "starting_structure": "a measured one from the Crystallography Open Database"}, "ground_state": {"method": "r²SCAN", "program": "our DFT code", "energy_above_hull_meV_per_atom": 23, "magnetic_order_without_4f_moments": "ferromagnetic", "kind_of_order_is_decided_in_this_method": false}, "notes_on_the_results": {"notes": ["Those differ slightly, which adds to the error of any difference between the runs, and can by itself fail a check.", "The cheapest pair is Cu–Dy (3.24 Å), whose exchange takes 2.99 eV.", "The mean distance to the atoms that were nearest to each site goes from 1.97 to 2.23 Å with Dy on Cu's site (4 O) and from 2.37 to 2.37 Å with Cu on Dy's site (8 O, which end at 2.00 to 2.94 Å). Those atoms are each site's nearest before the swap, and needn't be so afterwards. The distances that shorten by 0.4 Å or more, to under 3.6 Å, are 1 Dy–O from 3.29 to 2.58 Å, 2 O–O from 3.44 to 3.01 Å, 1 B–O from 4.09 to 3.48 Å, 1 O–O from 3.73 to 3.12 Å and 1 O–O from 3.85 to 3.20 Å. One O atom moves by 0.6 Å.", "The exchanged atoms' moments: Cu +0.7 μB, against +0.7 on its own site. Each is counted in a sphere whose size follows the atom's shortest bond, so part of a change can come from that. The crystal's gap in r²SCAN is 1.82 eV, and the swap leaves 1.0 empty states in it, about 0.7 eV above the valence band. Further empty levels lie down to about 0.1 eV under the conduction band.", "A learned potential (PET-OMat) gave DFT its first guesses. It also pushed the atoms around this pair to look for other minima, and the lowest that it reached in that way led DFT to the same energy as another starting structure. Also relaxed: B1–Cu (2.96 Å), 0.36 eV higher; B2–Cu (2.97 Å) from its first guess, 0.36 eV higher; B4–Cu (5.80 Å), 0.66 eV higher; B2–Cu (2.97 Å) from a pushed guess, 0.74 eV higher. Further pairs were relaxed only with that potential, which puts B1–Cu (3.10 Å), B3–Cu (4.39 Å), B2–Cu (3.13 Å) and 13 more higher, though it can misrank them.", "The remaining notes are on the crystal's structure and ground state.", "The magnetic order is undecided, since the lowest states are too close to rank with confidence.", "The gap depends on the order: in r²SCAN and on the same k-points, another state, with opposed spins and no net moment, has a gap that is 0.08 eV wider.", "Without a U, the gap in r²SCAN of a compound with moments on an open d shell can be several times too narrow."]}, "run_times": {"this_property": ["The learned potential PET-OMat, relaxations of a supercell with an antisite pair (108 atoms, 20 defect positions): 4.9 min on 16 vCPUs (Intel Xeon).", "Our DFT code, r²SCAN relaxation in a fixed cell, 6 runs (108 atoms, 9 k-points, spin-polarised): from 79 s to 1.9 min (both of those: 7 steps) on 16 vCPUs, summing to 9.9 min.", "Our DFT code, r²SCAN single point, 9 runs (spin-polarised): from 11 s (54 atoms, 18 k-points) to 84 s (108 atoms, 16 k-points) on 16 vCPUs (AMD EPYC), summing to 7.4 min.", "Our DFT code, r²SCAN relaxation in a fixed cell (108 atoms, 9 k-points, spin-polarised, 10 steps): 17 min on 16 vCPUs (AMD EPYC).", "Together these used 10 vCPU-hours.", "Its runs, timed or not, include those on the perfect crystal."]}}